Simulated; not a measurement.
{"formula": "Dy2O3", "space_group": "Ia-3", "property": "Raman spectrum", "method": {"name": "harmonic modes at Γ, from force constants, Born charges and Raman tensors by perturbation theory in r²SCAN, with Placzek's formula for a powder's areas at 532 nm and 300 K, off resonance", "program": "Our DFT code for the Raman tensors, 0.2.0 for the vibrations, the Born charges and the permittivity for the crystal's structure, with our own scripts for the modes, their symmetries and their areas", "known_error": "In our tests on 40 insulators, half of 110 measured Raman lines were met within 1.4%, and nine in ten within 7%; the line of largest area was the one that is measured strongest in 8 of 10 crystals (whose spectra we took from memory), and no efficiency was set against a measured one."}, "notes": ["Strongest means of largest area. Widths aren't calculated, and a narrow line may stand taller.", "Our tests of these vibrations against measurement had no crystal with a partly filled 4f shell in the core.", "The remaining notes are on the crystal's structure and ground state.", "Dy is calculated as trivalent, with its 4f electrons held in the core, so their moment and levels are left out. Its PAW file is pslibrary's, regenerated with an added f projector that was set by agreement with VASP.", "The gap in r²SCAN is usually too narrow, but the 4f levels that are left out, above all Pr's and Tb's, can really lie inside a wide gap, and make the real one narrower still."], "caution": "The crystal's structure or ground state is in some doubt; see the notes after the results.", "structure": {"cell": {"a": 10.598}, "sites": [["Dy", "8a", 0, 0, 0], ["Dy", "24d", 0.2825, 0, 0.25], ["O", "48e", 0.0986, 0.141, 0.6295]], "relaxed_in": "r²SCAN", "starting_structure": "a calculated one from the Materials Project"}, "values": {"lines_allowed_by_symmetry": 22, "strongest_line_cm-1": 384, "strongest_line_percent_of_area": 67, "strongest_line_efficiency_1e-9_per_cm_per_sr": null, "total_efficiency_1e-9_per_cm_per_sr": null, "lines": [{"frequency_cm-1": 98, "symmetry": "Tg", "area_percent_of_strongest": 3, "kinetic_energy_and_motion": "Dy 95%"}, {"frequency_cm-1": 103, "symmetry": "Tg", "area_percent_of_strongest": "<1", "kinetic_energy_and_motion": "Dy 96%"}, {"frequency_cm-1": 120, "symmetry": "Ag", "area_percent_of_strongest": 4, "kinetic_energy_and_motion": "Dy 95%"}, {"frequency_cm-1": 138, "symmetry": "Tg", "area_percent_of_strongest": "<1", "kinetic_energy_and_motion": "Dy 97%"}, {"frequency_cm-1": 148, "symmetry": "Eg", "area_percent_of_strongest": "<1", "kinetic_energy_and_motion": "Dy 96%"}, {"frequency_cm-1": 179, "symmetry": "Tg", "area_percent_of_strongest": "<1", "kinetic_energy_and_motion": "Dy 95%"}, {"frequency_cm-1": 185, "symmetry": "Tg", "area_percent_of_strongest": "<1", "kinetic_energy_and_motion": "Dy 96%"}, {"frequency_cm-1": 316, "symmetry": "Tg", "area_percent_of_strongest": 1, "kinetic_energy_and_motion": "O 97%; stretches Dy–O"}, {"frequency_cm-1": 322, "symmetry": "Tg", "area_percent_of_strongest": "<1", "kinetic_energy_and_motion": "O 98%; stretches Dy–O"}, {"frequency_cm-1": 333, "symmetry": "Eg", "area_percent_of_strongest": 6, "kinetic_energy_and_motion": "O 99%; stretches Dy–O"}, {"frequency_cm-1": 353, "symmetry": "Tg", "area_percent_of_strongest": "<1", "kinetic_energy_and_motion": "O 98%; stretches Dy–O"}, {"frequency_cm-1": 366, "symmetry": "Ag", "area_percent_of_strongest": "<1", "kinetic_energy_and_motion": "O 97%; stretches Dy–O"}, {"frequency_cm-1": 384, "symmetry": "Tg", "area_percent_of_strongest": 100, "kinetic_energy_and_motion": "O 96%; stretches Dy–O"}, {"frequency_cm-1": 389, "symmetry": "Eg", "area_percent_of_strongest": 7, "kinetic_energy_and_motion": "O 97%; stretches Dy–O"}, {"frequency_cm-1": 399, "symmetry": "Tg", "area_percent_of_strongest": 3, "kinetic_energy_and_motion": "O 98%; stretches Dy–O"}, {"frequency_cm-1": 424, "symmetry": "Ag", "area_percent_of_strongest": 2, "kinetic_energy_and_motion": "O 98%; stretches Dy–O"}, {"frequency_cm-1": 437, "symmetry": "Tg", "area_percent_of_strongest": 1, "kinetic_energy_and_motion": "O 98%; stretches Dy–O"}, {"frequency_cm-1": 472, "symmetry": "Tg", "area_percent_of_strongest": 9, "kinetic_energy_and_motion": "O 99%; stretches Dy–O"}, {"frequency_cm-1": 533, "symmetry": "Tg", "area_percent_of_strongest": "<1", "kinetic_energy_and_motion": "O 98%; stretches Dy–O"}, {"frequency_cm-1": 572, "symmetry": "Ag", "area_percent_of_strongest": "<1", "kinetic_energy_and_motion": "O 100%; stretches Dy–O"}, {"frequency_cm-1": 578, "symmetry": "Eg", "area_percent_of_strongest": 1, "kinetic_energy_and_motion": "O 100%; stretches Dy–O"}, {"frequency_cm-1": 596, "symmetry": "Tg", "area_percent_of_strongest": 10, "kinetic_energy_and_motion": "O 98%; stretches Dy–O"}], "optical_modes_by_where_symmetry_allows_them": {"Raman": "4Ag + 4Eg + 14Tg", "infrared": "16Tu", "neither Raman nor infrared": "5Au + 5Eu"}, "mean_electronic_permittivity": 3.8}, "measured": ["The measured highest Raman-active phonon that isn't an LO mode is 589 cm⁻¹, by Raman scattering (quoted by Abrashev et al., Journal of Applied Physics, 2014).", "A measured frequency includes anharmonicity, which a harmonic one leaves out, and a mode that the measurement doesn't see can lie higher.", "Measured on Dy2O3 (Ia-3): electronic permittivity 3.42 (optical region, evaporated thin film)."], "ground_state": {"method": "r²SCAN", "program": "our DFT code", "energy_above_hull_meV_per_atom": 0, "magnetic_order_without_4f_moments": "none"}, "notes_on_the_results": {"notes": ["A separate calculation of its harmonic spectrum, by frozen waves, found no imaginary mode at its own wavevectors.", "The structure was relaxed with older ones, and in this build has forces of up to 0.08 eV/Å. The vibrations, the Born charges and the permittivity have the older ones too. That build's file for Dy also holds the 4f electrons in the core, which may make the lines too weak, so their efficiencies have no value. It would give slightly different vibrations and structure, which could change the weaker lines' areas, but all the values are for the printed structure.", "The remaining notes are on the crystal's structure and ground state.", "Only estimates put some other structures of this formula higher, so one may still be lower. They rest partly on a stored DFT result in VASP's r²SCAN+rVV10, shifted by a fit to the scale of our DFT code's r²SCAN, and partly on a structure that a learned potential relaxed, and DFT didn't."]}, "run_times": {"this_property": ["Our DFT code, r²SCAN DFPT Γ-point phonons, permittivity and Born charges with their ground state (40 atoms, 3×3×3 k-mesh): 9.3 min on 16 vCPUs (AMD EPYC).", "Our DFT code, r²SCAN DFPT Raman tensors and χ⁽²⁾ with their ground state (40 atoms, 2×2×2 k-mesh, further k-points of its own for the field's response): 2.0 min on 16 vCPUs (Intel Xeon).", "Together these used 3.0 vCPU-hours."]}}